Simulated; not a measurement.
{"formula": "CaIr4Si2", "space_group": "P4_2/mnm", "property": "electric field gradients and quadrupole couplings", "method": {"name": "r²SCAN", "program": "dft", "known_error": "These runs use's own PAW data, which differ from the ground state's."}, "notes": ["The gradients are for atoms at rest. Vzz is the tensor's principal value of largest size. A coupling is the size of eQVzz/h, for the isotope's tabulated quadrupole moment Q (Stone, IAEA, INDC(NDS)-0833, 2021).", "Spin–orbit coupling is left out, which can move the gradients at and beside Ir. In our tests it moved some heavy elements' by next to nothing, and Bi's in Bi₂Se₃ by over half."], "caution": "Some of these results are doubtful; see the notes after them.", "values": {"sites": {"Ca": {"Vzz_1e21_V_per_m2": 1.89, "asymmetry": 0.88, "isotope": "43Ca", "quadrupole_coupling_size_MHz": 1.86, "highest_NQR_line_MHz": 0.365}, "Ir": {"Vzz_1e21_V_per_m2": -15.9, "asymmetry": 0.13, "Vzz_axis": "at right angles to c (towards a neighbouring Ir)", "isotope": "191Ir", "quadrupole_coupling_size_MHz": 313, "highest_NQR_line_MHz": 157}, "Si": {"Vzz_1e21_V_per_m2": 2.78, "asymmetry": 0.37}}}, "structure": {"cell": {"a": 7.583, "c": 3.822}, "sites": [["Ca", "2a", 0, 0, 0], ["Ir", "8i", 0.163, 0.5748, 0], ["Si", "4f", 0.2724, 0.2724, 0]], "relaxed_in": "r²SCAN", "starting_structure": "a calculated one from the Alexandria database"}, "ground_state": {"method": "r²SCAN", "program": "dft", "energy_above_hull_meV_per_atom": 91, "magnetic_order": "none"}, "notes_on_the_results": {"notes": ["Among the atoms of Ir, Vzz lies along 4 different directions.", "By Löwdin's projections in the DFT code, Ir's d orbitals hold 8.02 electrons, and dxy + dx²−y² − (dxz + dyz)/2 − dz² is −0.01, with z along the axis of Vzz. These counts move charge from anions to cations, so they compare only between sites with like neighbours, and to about 0.03 electron. A positive imbalance makes Vzz more positive, but uneven p orbitals, which aren't counted, often outweigh it.", "The gradient at Ir is less sure than the known error says.", "At Ca and Si, a coarser mesh of k-points may change the gradient by up to a quarter, or by 0.04 × 10²¹ V/m² where it is small.", "Where the asymmetry is near 1, Vzz's sign and axis say little."]}, "run_times": {"this_property": ["r²SCAN single point with electric field gradients (14 atoms, 882 k-points): 90 s on 4 vCPUs (Intel Xeon).", "r²SCAN single point with electric field gradients on a coarser k-mesh as a check (14 atoms, 400 k-points): 32 s on 4 vCPUs (Intel Xeon).", "r²SCAN single point (14 atoms, 400 k-points): 34 s on 4 vCPUs (Intel Xeon).", "Together these used 10 vCPU-minutes."]}}